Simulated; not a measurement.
{"formula": "Hf2TiNiPd3As4", "space_group": "Pm", "property": "band gap", "method": {"name": "HSE06, without phonons or spin–orbit coupling, but for the values that name the coupling", "program": "dft", "known_error": "In our tests HSE06 closed several narrow gaps, of up to 0.3 eV, and an optical one of 0.75 eV. A zero can also be false where the real crystal has a lower symmetry."}, "values": {"band_gap_eV": 0.0, "band_gap_with_spin_orbit_eV": 0.0}, "structure": {"cell": {"a": 6.435, "b": 3.811, "c": 7.608, "beta": 91.93}, "sites": [["Hf", "1a", 0, 0, 0], ["Hf", "1b", 0.0799, 0.5, 0.3768], ["Ti", "1a", 0.5046, 0, 0.8792], ["Ni", "1b", 0.6936, 0.5, 0.1266], ["Pd", "1a", 0.397, 0, 0.2611], ["Pd", "1a", 0.8984, 0, 0.6204], ["Pd", "1b", 0.1763, 0.5, 0.7487], ["As", "1a", 0.3283, 0, 0.5767], ["As", "1a", 0.7876, 0, 0.3005], ["As", "1b", 0.3059, 0.5, 0.0611], ["As", "1b", 0.7625, 0.5, 0.8181]], "relaxed_in": "r²SCAN", "starting_structure": "a calculated one from the Open Quantum Materials Database"}, "ground_state": {"method": "r²SCAN", "program": "dft", "energy_above_hull_meV_per_atom": 15, "band_gap_eV": 0.0, "band_gap_with_spin_orbit_eV": 0.0, "magnetic_order": "none"}, "notes_on_the_results": {"notes": ["The valence and conduction bands overlap, by at least 0.40 eV.", "When HSE06 is made self-consistent with spin–orbit coupling, any gap is still under 0.05 eV."]}, "run_times": {"this_property": ["HSE06 single point with band energies (11 atoms, 105 k-points, bands at 16 k-points): 60 s on 16 vCPUs (AMD EPYC).", "HSE06+SOC single point with band energies (11 atoms, 105 k-points, bands at 4 k-points): 7.8 min on 32 vCPUs (Intel Xeon).", "Together these used 4.4 vCPU-hours."]}}